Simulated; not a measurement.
{"formula": "Y2Co3AlGe4", "space_group": "P-4m2", "property": "orbital make-up of the electronic states", "method": {"name": "r²SCAN, with Löwdin's projections of the states", "program": "our DFT code", "known_error": "In our tests on 61 crystals, our DFT code and VASP agreed within 0.05 eV on a centre and 1 point on a share nine times in ten, but another choice of orbitals often changes a share by 10 to 60% of itself, and typically moves a centre by 0.1 eV, or by 0.3 for an early metal's d and 0.7 for a metal's p."}, "notes": ["Our DFT code projects the states on free atoms' orbitals, made orthogonal by Löwdin's method, and our own script averages over energy, so counts and shares are approximate.", "A shell's centre is the mean energy of the middle 80% of its filled states, over all its element's atoms, and its marks are the means around their 10% and 90% points. Its count includes its share of the bonds, so a formally empty shell has one too.", "Energies are from the Fermi level, and states are counted down to −12 eV, or −17 for Y 4d, Al 3p, Ge 4s and Ge 4p. A shell may have gaps between its marks, so its centre is a mean and needn't be a level. Weight in a distant band can pull a mark far out, and the centre too.", "Densities of states are of both spins, and are converged to about 5%, except beside narrow peaks and in dips. Those at the Fermi level are averaged over about 0.1 eV, so beside a steep edge they take in its tail.", "The rest of the states lies in shells that aren't named, such as most elements' outer s, or in no orbital, as between the atoms. Most metals' empty p shells aren't projected on, so their neighbours' counts and shares take in part of that weight.", "The d shell of Y is wide enough to take in part of the neighbours' states, so its weight in the filled states and at the Fermi level can be too high.", "The remaining notes are on the crystal's structure and ground state.", "r²SCAN puts the magnetic metals Cr, Fe and Co too low in energy beside many of their compounds, so one that has been made can seem unstable, most of all where that element is among its competing phases.", "r²SCAN can give a metal moments that are too large, or that the real one lacks, and can choose the wrong order."], "structure": {"cell": {"a": 4.023, "c": 10.076}, "sites": [["Y", "2g", 0, 0.5, 0.266], ["Co", "1a", 0, 0, 0], ["Co", "2g", 0, 0.5, 0.619], ["Al", "1b", 0.5, 0.5, 0], ["Ge", "1c", 0.5, 0.5, 0.5], ["Ge", "1d", 0, 0, 0.5], ["Ge", "2g", 0, 0.5, 0.8467]], "relaxed_in": "r²SCAN", "starting_structure": "a calculated one from the Alexandria database"}, "values": {"filled_shells": {"Y 4d": {"electrons_per_atom": 2.2, "centre_eV": -2.82, "lower_mark_eV": -8.3, "upper_mark_eV": -0.4}, "Co 3d": {"electrons_per_atom": 8.0, "centre_eV": -1.64, "lower_mark_eV": -3.5, "upper_mark_eV": -0.5}, "Al 3p": {"electrons_per_atom": 2.2, "centre_eV": -4.55, "lower_mark_eV": -9.7, "upper_mark_eV": -1.0}, "Ge 4s": {"electrons_per_atom": 1.3, "centre_eV": -9.26, "lower_mark_eV": -11.3, "upper_mark_eV": -4.7}, "Ge 4p": {"electrons_per_atom": 3.0, "centre_eV": -3.6, "lower_mark_eV": -6.8, "upper_mark_eV": -1.1}}, "states_at_the_fermi_level_per_eV_per_atom": 0.46, "mean_states_per_eV_per_atom_in_ranges_from_the_fermi_level": {"−1.5 to 0 eV": 1.18, "−0.3 to 0 eV": 0.55, "0 to 0.3 eV": 0.48, "0 to 1.5 eV": 0.37}, "shares_at_the_fermi_level_percent": {"Co 3d": 54, "Y 4d": 18, "Ge 4p": 18, "Al 3p": 3, "Ge 4s": 2, "the rest": 6}, "states_at_the_fermi_level_per_eV_per_atom_of_its_element": {"Y 4d": 0.41, "Co 3d": 0.83, "Al 3p": 0.13, "Ge 4s": 0.02, "Ge 4p": 0.2}}, "ground_state": {"method": "r²SCAN", "program": "our DFT code", "energy_above_hull_meV_per_atom": 96, "magnetic_order": "ferromagnetic"}, "notes_on_the_results": {"notes": ["Within 1.5 eV of the Fermi level the density of states, per eV and atom and averaged over about 0.1 eV, is highest (2.27) at −1.25 eV. It stays above half of that from −1.53 to −0.98 eV, which reaches beyond those 1.5 eV. Within 1.5 eV of the Fermi level it is lowest (0.28) at +1.20 eV."]}, "run_times": {"this_property": ["Our DFT code, r²SCAN single point with density of states, 2 runs (10 atoms, 1,792-point k-mesh for the density of states, spin-polarised): 99 s (324 k-points) and 2.3 min (1,014 k-points) on 16 vCPUs (Intel Xeon)."]}}